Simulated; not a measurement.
{"formula": "C2H12F6N2O6P2U2", "space_group": "P-1", "property": "dielectric response", "method": {"name": "r²SCAN+rVV10 finite displacements for the vibrations and the Born charges, by forces and Berry phases, and HSE06 perturbation theory for the electronic permittivity, at 0 K, in its magnetic order", "program": "dft", "known_error": "In our tests of this method on magnetic insulators in which HSE06 gave a value, most of them with a U, the electronic permittivity was typically 5% from the measured one (12 crystals, whose mean errors reached 10%), and the static one typically 7% (15, many measured at room temperature, whose mean errors reached 21%), but no tested crystal was molecular or hydrogen-bonded or was made of layers or chains."}, "notes": ["Perturbation theory here doesn't take r²SCAN with spin, so the electronic permittivity is HSE06's, on the same structure.", "Harmonic stretches of bonds to H lie several per cent above the real ones.", "Any group that turns in the real crystal, and would add to the static permittivity, is held here in one orientation.", "The indices and the reflectance, at normal incidence, hold well below the gap and above the vibrations, and the polarisability is by Clausius and Mossotti's relation. A single permittivity is a mean over directions, and the single index and the reflectance follow from the mean electronic permittivity. The principal indices are listed lowest first, and the birefringence is their spread.", "Tensors have x along a and y in the plane of a and b, and a Born tensor is that of the atom at its site's listed position, with a row for each direction of the field. An element's sites are numbered in the structure's order.", "The listed frequencies are harmonic, at Γ and transverse, with each degenerate set given once. Stability away from Γ wasn't calculated.", "The values leave out spin–orbit coupling.", "The remaining notes are on the crystal's structure and ground state.", "A partly filled 5f shell has several states in r²SCAN, and a calculation can end in one that is up to 0.1 eV per atom above the lowest, with another gap and another ranking of the magnetic orders.", "The ground state's moments on uranium are the spins alone, without the orbital moments that spin–orbit coupling brings. The real moments on uranium, and their order, may be quite different, or they may vanish.", "r²SCAN puts the filled 5f levels of uranium too high and the empty ones too low, so the real gap may be much wider than r²SCAN's.", "With spin–orbit coupling a gap in r²SCAN+rVV10 is usually too narrow, so it needn't be nearer the real one than the gap without.", "r²SCAN+rVV10 can choose the wrong magnetic order, or give one to a crystal that really has none."], "caution": "Some of these results are doubtful; see the notes after them.", "values": {"static_permittivity": 8.67, "electronic_permittivity": 2.67, "ionic_permittivity": 5.99, "refractive_index": 1.64, "principal_refractive_indices": [1.593, 1.642, 1.67], "birefringence": 0.077, "reflectance_below_the_gap": 0.058, "electronic_polarisability_Å3_per_formula_unit": 26.8, "static_permittivity_tensor": [[8.36, -0.27, -0.34], [-0.27, 9.07, -1.21], [-0.34, -1.21, 8.58]], "electronic_permittivity_tensor": [[2.75, 0.03, -0.04], [0.03, 2.69, -0.08], [-0.04, -0.08, 2.59]], "born_charges_e": [{"site": "N", "mean": -0.55, "tensor": [[-0.49, -0.1, 0.06], [-0.08, -0.67, -0.03], [0.1, 0.02, -0.48]]}, {"site": "H1", "mean": 0.09, "tensor": [[0.07, -0.01, 0.06], [0.01, 0.05, -0.05], [0.04, -0.05, 0.15]]}, {"site": "H2", "mean": 0.46, "tensor": [[0.45, 0.03, 0.08], [0.08, 0.54, 0.2], [0.1, 0.24, 0.39]]}, {"site": "H3", "mean": 0.51, "tensor": [[0.32, 0.15, 0.01], [0.15, 0.91, -0.12], [0.03, -0.2, 0.29]]}, {"site": "H4", "mean": 0.08, "tensor": [[0.04, -0.04, 0], [-0.07, 0.17, -0.01], [0.04, -0.01, 0.05]]}, {"site": "H5", "mean": 0.48, "tensor": [[0.57, 0.06, 0.05], [0.11, 0.44, -0.08], [-0.01, -0.05, 0.44]]}, {"site": "H6", "mean": -0.25, "tensor": [[-0.29, -0.02, 0.04], [-0.03, -0.23, 0.03], [-0.04, 0.02, -0.23]]}, {"site": "U", "mean": 5.33, "tensor": [[5.43, -0.01, 0.17], [-0.04, 5.66, -0.43], [-0.27, -0.5, 4.88]]}, {"site": "C", "mean": 0.31, "tensor": [[0.37, 0.05, -0.18], [0, 0.14, 0.02], [-0.22, -0.04, 0.41]]}, {"site": "P", "mean": 3.27, "tensor": [[4.05, 0.03, -0.54], [0.05, 3.29, -0.65], [0.11, -0.54, 2.48]]}, {"site": "O1", "mean": -1.98, "tensor": [[-3.25, -1.0, -0.68], [-0.68, -1.36, -0.1], [-0.54, -0.17, -1.33]]}, {"site": "O2", "mean": -1.84, "tensor": [[-1.48, -0.39, 0.75], [-0.33, -1.82, 1.12], [0.6, 0.93, -2.21]]}, {"site": "O3", "mean": -1.91, "tensor": [[-2.69, 0.75, 0.67], [0.58, -1.88, -0.13], [0.39, 0.03, -1.17]]}, {"site": "F1", "mean": -1.34, "tensor": [[-1.02, 0.07, -0.13], [0.06, -2.11, -0.68], [-0.12, -0.44, -0.89]]}, {"site": "F2", "mean": -1.32, "tensor": [[-1.18, 0.48, -0.42], [0.25, -1.76, 0.16], [-0.34, 0.08, -1.02]]}, {"site": "F3", "mean": -1.34, "tensor": [[-0.92, -0.06, 0.06], [-0.05, -1.36, 0.77], [0.12, 0.7, -1.75]]}], "infrared_active_frequencies_cm-1": [81, 111, 123, 141, 152, 164, 175, 179, 198, 212, 218, 225, 237, 252, 263, 281, 299, 316, 328, 363, 416, 464, 495, 530, 799, 996, 1003, 1026, 1032, 1041, 1054, 1073, 1092, 1358, 1383, 1503, 1515, 1620, 1657, 2471, 3099, 3171, 3251, 3354, 3400], "permittivity_that_each_adds": [1.08, 0.03, 0.47, 0.2, 0.31, 0.35, 0.25, 0.34, 0.13, 0.05, 0.13, 0.2, 0.45, 0.36, 0.19, 0.04, 0.41, 0.13, 0.07, 0.22, 0.08, 0.07, 0.02, 0.06, 0.01, 0.02, 0.03, 0.02, 0.02, 0.01, 0.1, 0.01, 0.09, 0.0, 0.0, 0.0, 0.02, 0.01, 0.0, 0.0, 0.0, 0.0, 0.01, 0.0, 0.01], "other_optical_frequencies_cm-1": [64, 84, 92, 115, 118, 137, 160, 163, 178, 184, 196, 206, 224, 230, 249, 265, 282, 303, 330, 353, 374, 417, 459, 482, 490, 552, 884, 926, 1018, 1026, 1035, 1052, 1066, 1074, 1228, 1259, 1362, 1449, 1492, 1502, 1623, 1656, 2478, 3084, 3152, 3256, 3364, 3406], "highest_polar_longitudinal_frequency_cm-1": 3411}, "structure": {"cell": {"a": 6.305, "b": 7.205, "c": 7.768, "alpha": 90.41, "beta": 106.42, "gamma": 110.98}, "sites": [["N", "2i", 0.0955, 0.4336, 0.3087], ["H", "2i", -0.05, 0.2752, 0.4973], ["H", "2i", 0.0135, 0.3168, 0.2067], ["H", "2i", 0.1192, 0.5663, 0.2529], ["H", "2i", 0.2323, 0.6141, 0.6502], ["H", "2i", 0.2639, 0.4394, 0.3755], ["H", "2i", 0.3766, 0.1069, 0.4382], ["U", "2i", 0.4126, 0.2249, 0.8939], ["C", "2i", 0.0522, 0.5921, 0.5683], ["P", "2i", 0.2315, 0.0023, 0.2676], ["O", "2i", 0.0232, 0.0787, 0.7214], ["O", "2i", 0.2634, 0.156, 0.1329], ["O", "2i", 0.3115, 0.8321, 0.2356], ["F", "2i", 0.2805, 0.4904, 0.9556], ["F", "2i", 0.3128, 0.879, 0.8835], ["F", "2i", 0.4185, 0.3893, 0.6597]], "relaxed_in": "r²SCAN+rVV10", "starting_structure": "a measured one from the Crystallography Open Database"}, "ground_state": {"method": "r²SCAN+rVV10", "program": "dft", "energy_above_hull_meV_per_atom": 40, "magnetic_order": "ferromagnetic", "kind_of_order_is_decided_in_this_method": false}, "notes_on_the_results": {"notes": ["Light that passes straight through the layers has indices of 1.636 and 1.660, which differ by 0.025.", "For a field straight across the layers the static permittivity is 8.58. Of the 5.99 that the ions add to the mean permittivity, 1.08 comes from the vibration at 81 cm⁻¹ (kinetic energy 37% N, 27% C and 21% H). The polar vibrations' mean frequency, weighted by what each adds and taken over inverse squares, is 144 cm⁻¹.", "The lowest optical vibration's kinetic energy is 44% O, 21% F, 16% U and 13% P, and the highest one's 92% H.", "Where the gap without exact exchange is narrow or closed, as it is here, HSE06's electronic permittivity can be far off.", "The structure's symmetry forbids piezoelectricity.", "For comparison, the crystal was relaxed again and calculated wholly in PBEsol, with a U of 4 eV on uranium, without dispersion forces. Its volume there is 8.4% larger. Its gap on the k-mesh is then 3.39 eV. That gives a mean electronic permittivity of 2.74 and a static one of 7.83, with the lowest vibration at 56 cm⁻¹. That relaxation, and any run in PBEsol with phonons or Berry phases, count in this record's times, but not in its values.", "The remaining notes are on the crystal's structure and ground state.", "The magnetic order is undecided, since the lowest states are too close to rank with confidence.", "The gap depends on the order: in r²SCAN+rVV10 and on the same k-points, another state, with opposed spins and no net moment, has a gap that is 0.05 eV wider."]}, "run_times": {"this_property": ["r²SCAN+rVV10 finite-difference Γ-point phonons with their ground state, 2 runs (32 atoms, spin-polarised): 3.0 h (288 k-points) and 3.8 h (80 k-points) on 16 vCPUs.", "r²SCAN+rVV10 single point with Berry-phase polarisation, 97 runs (32 atoms, 150 k-points, spin-polarised): 3.0 to 14 min each on 16 vCPUs, summing to 12 h.", "HSE06 single point (32 atoms, 36 k-points, spin-polarised): 19 min on 16 vCPUs (Intel Xeon).", "HSE06 DFPT permittivity and Born charges with their ground state (32 atoms, 36 k-points, spin-polarised): 58 min on 32 vCPUs (Intel Xeon).", "PBEsol+U single point, 2 runs (32 atoms, 36 k-points, spin-polarised): 20 to 78 s each on 16 vCPUs (Intel Xeon).", "PBEsol+U search for the lowest filling of the orbitals (32 atoms, 12 k-points, spin-polarised, light settings): 90 s on 4 vCPUs (Intel Xeon).", "PBEsol+U relaxation, unconverged (32 atoms, 36 k-points, spin-polarised, 30 steps): 20 min on 16 vCPUs (Intel Xeon).", "PBEsol+U relaxation, 2 runs (32 atoms, spin-polarised): 3.9 min (120 k-points, 2 steps) and 5.6 min (36 k-points, 8 steps) on 16 vCPUs (Intel Xeon).", "PBEsol+U single point with band energies, 3 runs (32 atoms, 120 k-points, spin-polarised): from 33 s (bands at 15 k-points) to 51 s (bands at 38 k-points) on 16 vCPUs, summing to 2.0 min.", "PBEsol+U DFPT Γ-point phonons, permittivity and Born charges with their ground state (32 atoms, 36 k-points, spin-polarised): 2.0 h on 16 vCPUs (Intel Xeon).", "Together these used 380 vCPU-hours."]}}